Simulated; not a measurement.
{"material": "amorphous Si₈₄Al₁₀Mg₆ oxide", "nominal_atomic_percent": {"Al": 3.46, "Mg": 2.08, "O": 65.4, "Si": 29.07}, "how_its_cells_were_made": "The learned potential PET-MAD-S 1.6 cooled 6 melts of about 101 atoms (starting temperature 4000 to 4500 K) at 89 to 99 K/ps, with its pressure corrected to DFT's, to 45% of their starting temperature, and then to 300 K in a few ps. VASP, in r²SCAN+rVV10 without spin, then relaxed each glass's atoms and volume at 0 K. Springs kept the hot anions from pairing. So fast a quench leaves more disorder than a real glass has, and the composition may really crystallise or unmix.", "cell": "Number 6 of 6. One cell's values scatter about the glass's.", "atoms_in_the_cell": {"Al": 4, "Mg": 2, "O": 66, "Si": 29}, "structure": {"method": "A learned potential's quench, last relaxed in r²SCAN+rVV10 by our DFT code.", "cubic_cell_side_angstrom": 11.299, "positions_angstrom": {"Al": [[5.45, 7.97, 8.55], [2.3, 7.11, 4.7], [8.78, 4.32, 5.26], [3.56, 3.89, 5.54]], "Mg": [[4.8, 1.68, 6.87], [3.21, 6.86, 9.98]], "O": [[3.26, 5.88, 5.61], [5.49, 6.76, 4.48], [5.38, 6.69, 9.79], [7.43, 9.88, 2.15], [6.28, 9.61, 11.12], [1.87, 3.67, 6.13], [6.11, 0.42, 7.12], [6.8, 5.05, 11.24], [5.49, 0.52, 9.91], [4.79, 4.23, 4.3], [10.17, 11.01, 4.79], [8.93, 5.59, 1.29], [11.17, 1.55, 3.36], [1.35, 9.33, 8.42], [6.9, 4.57, 8.68], [3.59, 1.58, 0.13], [3.11, 1.32, 2.76], [10.09, 2.67, 1.42], [3.77, 8.51, 8.94], [10.28, 9.69, 9.64], [9.44, 10.86, 0.62], [7.31, 5.02, 4.85], [5.02, 8.47, 1.86], [2.76, 7.51, 0.6], [3.0, 10.95, 9.64], [5.69, 9.45, 5.9], [4.49, 3.68, 7.12], [7.07, 0.66, 0.66], [1.57, 0.3, 4.74], [6.53, 9.28, 8.3], [9.83, 5.97, 5.88], [0.42, 5.38, 7.53], [8.63, 0.98, 2.78], [2.37, 4.26, 8.67], [0.03, 3.45, 10.63], [10.5, 1.0, 9.87], [5.24, 6.91, 7.19], [8.13, 10.24, 6.34], [9.62, 8.48, 5.12], [4.63, 4.28, 9.84], [3.77, 1.98, 8.77], [10.63, 10.12, 7.06], [9.36, 3.34, 3.96], [1.41, 0.42, 0.92], [2.77, 9.73, 2.0], [0.67, 7.31, 5.07], [9.22, 5.6, 8.46], [8.07, 11.14, 9.71], [3.96, 10.8, 4.51], [11.15, 7.23, 1.06], [3.42, 10.38, 7.08], [7.24, 7.48, 1.02], [8.65, 3.63, 6.82], [0.9, 9.3, 0.25], [10.57, 7.72, 7.86], [3.51, 8.27, 5.53], [2.87, 7.32, 3.11], [0.34, 10.25, 2.79], [3.66, 1.98, 5.28], [1.26, 6.98, 10.01], [6.42, 5.38, 2.44], [0.19, 2.82, 8.13], [0.11, 4.84, 1.74], [1.63, 2.94, 1.31], [10.09, 6.53, 3.37], [9.07, 3.11, 9.33]], "Si": [[1.19, 3.97, 7.54], [5.99, 5.26, 4.0], [4.14, 9.8, 5.74], [6.66, 10.25, 6.99], [6.0, 5.18, 9.87], [1.31, 10.23, 1.49], [6.48, 8.87, 1.26], [3.42, 8.24, 1.94], [0.18, 0.09, 3.94], [2.87, 9.79, 8.52], [8.18, 11.25, 1.62], [9.6, 9.94, 5.84], [2.46, 1.58, 1.31], [9.6, 11.01, 10.28], [7.34, 5.88, 1.23], [4.57, 6.91, 5.78], [6.73, 11.11, 10.61], [10.37, 6.06, 1.85], [10.59, 2.58, 9.48], [1.09, 7.68, 0.11], [0.13, 3.44, 0.94], [9.74, 2.18, 2.94], [11.05, 9.2, 8.31], [3.05, 0.85, 4.31], [10.36, 6.18, 7.51], [10.41, 7.14, 4.8], [3.94, 0.91, 10.01], [8.43, 4.18, 8.29], [3.84, 3.61, 8.6]]}}, "density": {"method": "The volume that VASP's r²SCAN+rVV10 gave after the learned potential's quench.", "known_error": "It was 4% from the measured density (root mean square) in 45 oxide glasses and dense films.", "g_per_cm3": 2.33}, "thermal_conductivity": {"method": "Calculated by the harmonic theory of Allen and Feldman, in r²SCAN+rVV10 without spin, by our plane-wave PAW DFT code. That relaxed the cell's atoms again at its volume, to 0.003 eV/Å, and found its force constants by perturbation theory, at 500 eV and Γ. They were interpolated to 4×4×4 wavevectors, with the long-ranged forces of the Born charges. A mode's diffusivity sums its couplings to the others by the heat flux, and we gave that sum's delta function a Gaussian's standard deviation of 1.5 meV, which is four spacings of the lower half of the modes. The modes have Bose–Einstein statistics, and the structure is frozen at every temperature. Anharmonicity, the long free paths of sound waves, any electrons' heat and a film's interfaces are left out.", "known_error": "It usually reads low, and it failed its check on films. For about 55 bulk oxide glasses at room temperature, it gave a median 0.8 of the measured value, and 0.65 to 1.1 for eight in ten. About a quarter of those were measured as diffusivities, which we multiplied by our own heat capacities. For 19 oxide and nitride films the median was 0.8 too, but that range was 0.5 to 1.6, and it predicted the changes between one laboratory's films no better than assuming none. In–Zn and In–Ga–Zn oxides read 0.45 to 0.75, and no oxide of Hf or Zr could be checked. Other temperatures are nearly unchecked, and the cold values can be much lower still, as Si₃N₄'s was at 100 K.", "at_300_k_w_per_m_k": 1.02, "along_x_y_and_z_at_300_k_w_per_m_k": [1.14, 0.948, 0.989], "by_temperature_w_per_m_k": {"100 K": 0.519, "150 K": 0.715, "200 K": 0.852, "250 K": 0.951, "300 K": 1.02, "400 K": 1.12, "500 K": 1.19, "600 K": 1.23}}, "dielectric_response": {"method": "Perturbation theory in r²SCAN+rVV10 by our DFT code, on a shifted 2×2×2 mesh, with the ions' part from the harmonic modes at Γ. One soft mode can dominate that part in a cell.", "known_error": "These weren't themselves checked against measurements. In 356 oxide cells both constants were a median 2% above those of a method in VASP, whose static constant erred by about 25% against measured oxides. That one was 1.6 to 1.8 times too high for five of nine films with much La or Zr, and only 0.4 to 0.6 of the four highest measured constants, those of Nb₂O₅, SrTa₂O₆, LaLuO₃ and a bismuth borate.", "electronic_dielectric_constant": 2.23, "static_dielectric_constant": 4.59, "mean_born_charges_e": {"Al": 2.71, "Mg": 1.98, "O": -1.63, "Si": 3.2}}, "run_times": ["r²SCAN+rVV10 relaxation, perturbation theory with a field and Allen–Feldman sums in our DFT code (101 atoms): 446 s on 16 vCPUs (AMD EPYC)."]}